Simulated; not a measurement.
{"formula": "Sc4MgCu", "space_group": "P4/mmm", "property": "plasma frequency and Fermi velocity", "method": {"name": "r²SCAN", "program": "The DFT code and BoltzTraP2 26.3.1", "known_error": "In our tests on 28 metals, its plasma frequencies missed the measured ones by 13% in the median and were mostly too high, most of all in the magnets Fe and FeSn, at 1.7 and 2.6 times the measured."}, "notes": ["BoltzTraP2 interpolated the bands from 396 irreducible k-points. The sums over the Fermi surface are at 300 K, without spin–orbit coupling. The plasma frequency is Drude's, unscreened. All electrons are taken to have one mean free path λ, which isn't calculated. Correlations that make electrons heavier are left out.", "These are the figures of the magnetic order that is given, and can change much with that order.", "The remaining notes are on the crystal's structure and ground state.", "r²SCAN can give a metal moments that are too large, or that the real one lacks, and can choose the wrong order."], "caution": "The crystal's structure or ground state is in some doubt; see the notes after the results.", "values": {"plasma_frequency_eV": 3.02, "rms_fermi_velocity_1e5_m_per_s": 3.25, "resistivity_times_mean_free_path_1e-16_ohm_m2": 18.9, "lowest_plasma_frequency_eV": 2.35, "highest_plasma_frequency_eV": 3.31, "resistivity_times_mean_free_path_along_best_axis_1e-16_ohm_m2": 16.4, "resistivity_times_mean_free_path_along_worst_axis_1e-16_ohm_m2": 27.1, "spin_polarisation_of_current_percent": -34}, "structure": {"cell": {"a": 3.281, "c": 12.186}, "sites": [["Sc", "2g", 0, 0, 0.3685], ["Sc", "2h", 0.5, 0.5, 0.1824], ["Mg", "1a", 0, 0, 0], ["Cu", "1d", 0.5, 0.5, 0.5]], "relaxed_in": "r²SCAN", "starting_structure": "a calculated one from the Alexandria database"}, "ground_state": {"method": "r²SCAN", "program": "dft", "energy_above_hull_meV_per_atom": 37, "magnetic_order": "ferromagnetic", "kind_of_order_is_decided_in_this_method": false}, "notes_on_the_results": {"notes": ["The plasma frequency is 3.31 eV in the ab plane and 2.35 along c, with a root mean square of 3.02.", "The resistivity times λ is 16.4 × 10⁻¹⁶ Ω m² in the ab plane and 27.1 along c, with a harmonic mean of 18.9.", "The mean plasma frequency is 1.74 eV for the majority spin and 2.47 eV for the minority spin, which add in squares. In these sums the two spins have 0.32 and 0.40 states per eV and atom, with root-mean-square velocities of 2.81 and 3.56 × 10⁵ m/s. With one relaxation time, the current's spin polarisation is 34%, in favour of the minority spin.", "The remaining notes are on the crystal's structure and ground state.", "The magnetic order is undecided, since the lowest states are too close to rank with confidence."]}, "run_times": {"this_property": ["r²SCAN single point with band energies, 5 runs (6 atoms, 676 k-points, spin-polarised): from 14 s (bands at 72 k-points) to 24 s (bands at 396 k-points) on 16 vCPUs (Intel Xeon), summing to 83 s.", "BoltzTraP2, band interpolation and Boltzmann transport, 3 runs (6 atoms): from 5 s (13 bands, 72 irreducible k-points) to 7 s (14 bands, 396 irreducible k-points) on 4 vCPUs (Intel Xeon), summing to 18 s.", "Together these used 23 vCPU-minutes."]}}